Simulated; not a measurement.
{"title": "On InF₃(01-12), HCl hands one Cl to one In atom, and leaves with one of the surface's halogen atoms", "sort": "barrier of a ligand exchange", "process": "A model of a step in thermal atomic layer etching. Materials and reagents are varied systematically, so this pair needn't be a known or workable etch.", "equation": "F* + HCl → Cl* + HF", "notation": "A star marks what is bound to the surface. Each gas is the one written molecule, though some would condense or form dimers, as those of Al and Ga do strongly.", "surface": "InF₃(01-12). The reacting atom is one of the top In atoms, chosen for its low coordination. It starts with 6 F as neighbours, of which no F is terminal. Only paths that hand the ligand to that atom were searched.", "series": [{"series": "On fluorides and fluorinated surfaces, HCl hands one Cl to a metal atom, and leaves with one of the surface's halogen atoms", "what_changes": "the surface", "here": "InF₃(01-12)"}, {"series": "On InF₃(01-12), a reagent hands one Cl to one In atom, and leaves with one of the surface's halogen atoms", "what_changes": "the reagent", "here": "HCl"}, {"series": "On InF₃(01-12), HL hands one L to one In atom, and leaves with one of the surface's halogen atoms", "what_changes": "the ligand L", "here": "Cl"}], "method": {"slab": "The slab was cut from the crystal, at r²SCAN+rVV10's lattice, as a stoichiometric and nonpolar one whose ending the learned potential PET-MAD chose. Both its sides were relaxed in r²SCAN+rVV10 before its lowest atoms were held. As it relaxed, the face rebuilt itself, so that its top octahedra share edges in pairs, and none has a terminal F. For this record DFT relaxed all but the 24 held atoms of the slab's 96 (In₂₄F₇₂), in a periodic cell of 11.46 by 11.74 Å at 61° (1.17 nm²) that is 25 Å high.", "dft": "Plane-wave PAW DFT, with a cutoff of 570 eV (around which the plane waves fade out), the Γ point alone, Gaussian smearing of 0.02 eV and a dipole correction. Each gas is one molecule in a box, at the same cutoff. Structures were converged on r²SCAN+rVV10's own forces, to 0.03 eV/Å unless a doubt says otherwise, by our optimiser, in which a learned potential only chooses the next point. Each energy is then a single point with a search for lower electronic states, magnetic ones included. The values in HSE06-D3(BJ), rev-vdW-DF2, RPBE and ωB97M-V are such single points on r²SCAN+rVV10's structures, and not those methods' own minima or saddles. RPBE has no dispersion term, so can put a state that dispersion binds, as it does a large adsorbed molecule, far too high.", "search": "Paths were searched with the potential PET-MAD (PET-MAD-S 1.6, learned from r²SCAN without spin), with D3(BJ) added. From 16 choices of reacting atoms it relaxed 197 poses with the bonds half made, tried to climb from 18 of them to saddles, and drove the bonds from 20 other starts, and found 26 paths, repeats included. The choices were of these sorts: H goes to a bridging F of the same In atom; H goes to a bridging F that isn't bonded to that In atom. 4 of the lowest paths were then tried in DFT. The record gives one that runs downhill from the gas if there is one, and otherwise the lowest, preferring those without side reactions. Each saddle has a negative curvature in DFT, and was followed down on both sides. A lower path, or another reaction altogether, may exist. Any barrier between the gas and the path's start wasn't searched for in DFT. Where a path's products lie above its saddle, it was ranked mostly by their energy in the potential. The potential also searched for deeper bound states, from about 30 starts in which the ligand had already passed.", "zero_point_terms": "They are harmonic, from the vibrations of 14 atoms at and around the reacting bonds, with all the others held.", "warnings": "The optimiser's points go through the program's interface for dynamics, which can warn of a trajectory's energy whenever the search jumps to an unrelated structure. A real change of electronic state at a given structure shows against its single point, and is then listed as a doubt."}, "known_errors": ["This sort missed our check against the temperatures at which chlorosilanes begin to exchange Cl for F on fluoride powders, which tests only an order. Over 14 cases, the path's highest point over the free reagent in r²SCAN+rVV10 put 16 of 22 like pairs (73%) in the measured order, where the mark was 75% and chance gives 50%. No other reagent or sort of surface was tested. Si(CH₃)₄, which doesn't react, lay above SiCl₄ on 5 of the 5 fluorides that have both values, where the mark was 5 of 6. No single step's measured barrier was found.", "A search with twice the effort and another seed led DFT to a highest saddle or a product over 0.1 eV lower in 8 of 28 repeated cases (by up to 1.19 eV), and to another sort of outcome in 3. On bare oxides alone, it found a lower one in 4 of 7. A finer k-mesh changed 14 cases' energies by 0.003 eV on average (0.4% of their mean size), and by at most 0.01.", "Molecules and crystals passed our check of the changes between like cases, against measured or tabulated enthalpies, which include the vibrations that these energies lack. r²SCAN+rVV10's mean errors, with their shares of the enthalpies' mean size, were 0.17 eV (5%) for 19 sublimations of halides, 0.10 eV (9%) for 13 gaseous dimers and adducts, 0.31 eV (33%) for 9 gas reactions that each exchange two to four F for Cl (half of it from InF₃ alone) and 0.33 eV (35%) for 4 reactions that form gaseous acetylacetonates. In the first two groups its values mostly lie above the enthalpies. On r²SCAN+rVV10's structures the four shares were 4, 8, 50 and 52% in HSE06-D3(BJ); 11, 10, 39 and 46% in rev-vdW-DF2; 43, 42, 41 and 53% in RPBE; 4, 5, 35 and 24% in ωB97M-V.", "Energies are electronic ones, extrapolated to no smearing, with no zero-point, thermal or entropy terms and no spin–orbit coupling. They hold for this slab and coverage, and the slab's size wasn't varied for this case."], "reacting_bonds": {"site_and_mechanism": "H goes to a bridging F of the same In atom", "bonds_to_form": ["Cl98–In22", "H97–F91"], "bonds_to_break": ["H97–Cl98"], "bonds_free_to_break_or_stay": ["F91–In22", "F91–In24"]}, "outcome": "One saddle was found on the path. This path's largest rise is from the path's end to the products apart. Off this path, a larger rise is the leaving molecule's desorption (with any later settling of the surface), after the exchange, from the most strongly bound state that a separate search found.", "values": [{"quantity": "barrier", "definition": "The energy of the saddle less that of the path's start.", "eV": {"r²SCAN+rVV10": 0.07, "HSE06-D3(BJ)": 0.05, "rev-vdW-DF2": 0.05, "RPBE": 0.02, "ωB97M-V": 0.11}, "agreement": "The slab's 4 methods with dispersion span 0.06 eV.", "zero_point_term_to_add_eV": {"r²SCAN+rVV10": -0.02}}, {"quantity": "saddle's energy from the gas", "definition": "The energy of the saddle less that of the reactants apart. It's negative where the saddle lies below the gas's level.", "eV": {"r²SCAN+rVV10": -0.33, "HSE06-D3(BJ)": -0.24, "rev-vdW-DF2": -0.25, "RPBE": 0.14, "ωB97M-V": -0.23}, "agreement": "The slab's 4 methods with dispersion agree on the sign, and span 0.10 eV, or 30% of r²SCAN+rVV10's value. RPBE, without dispersion, has the opposite sign to r²SCAN+rVV10.", "zero_point_term_to_add_eV": {"r²SCAN+rVV10": 0.04}}, {"quantity": "reverse barrier", "definition": "The energy of the saddle less that of the path's end.", "eV": {"r²SCAN+rVV10": 0.73, "HSE06-D3(BJ)": 0.81, "rev-vdW-DF2": 0.71, "RPBE": 0.73, "ωB97M-V": 0.7}, "agreement": "The slab's 4 methods with dispersion span 0.11 eV, or 15% of r²SCAN+rVV10's value.", "zero_point_term_to_add_eV": {"r²SCAN+rVV10": -0.05}}, {"quantity": "largest rise", "definition": "Each method's own largest rise from one state to a later one, between the reactants and the products, among the path's states that it calculated. In r²SCAN+rVV10 it's from the path's end to the products apart.", "eV": {"r²SCAN+rVV10": 0.74, "HSE06-D3(BJ)": 0.61, "rev-vdW-DF2": 0.62, "RPBE": 0.38, "ωB97M-V": 0.6}, "agreement": "The slab's 4 methods with dispersion span 0.14 eV, or 19% of r²SCAN+rVV10's value.", "zero_point_term_to_add_eV": {"r²SCAN+rVV10": -0.05}}, {"quantity": "adsorption energy", "definition": "The energy of the path's start less that of the reactants apart. It's negative where the gas binds, before it reacts. Only places near the reacting sites were searched.", "eV": {"r²SCAN+rVV10": -0.4, "HSE06-D3(BJ)": -0.29, "rev-vdW-DF2": -0.3, "RPBE": 0.12, "ωB97M-V": -0.34}, "agreement": "The slab's 4 methods with dispersion agree on the sign, and span 0.11 eV, or 28% of r²SCAN+rVV10's value. RPBE, without dispersion, has the opposite sign to r²SCAN+rVV10.", "zero_point_term_to_add_eV": {"r²SCAN+rVV10": 0.05}}, {"quantity": "reaction energy", "definition": "The energy of the products apart less that of the reactants apart. It's negative where the step releases energy. The surface after was relaxed from this path's end, and may not be in its lowest form.", "eV": {"r²SCAN+rVV10": -0.31, "HSE06-D3(BJ)": -0.44, "rev-vdW-DF2": -0.35, "RPBE": -0.21, "ωB97M-V": -0.33}, "agreement": "The slab's 4 methods with dispersion agree on the sign, and span 0.13 eV, or 42% of r²SCAN+rVV10's value. RPBE, without dispersion, has the same sign as r²SCAN+rVV10.", "zero_point_term_to_add_eV": {"r²SCAN+rVV10": 0.04}}, {"quantity": "reaction energy before anything leaves", "definition": "The energy of the path's end less that of the reactants apart.", "eV": {"r²SCAN+rVV10": -1.05, "HSE06-D3(BJ)": -1.05, "rev-vdW-DF2": -0.96, "RPBE": -0.59, "ωB97M-V": -0.94}, "agreement": "The slab's 4 methods with dispersion agree on the sign, and span 0.11 eV, or 10% of r²SCAN+rVV10's value. RPBE, without dispersion, has the same sign as r²SCAN+rVV10.", "zero_point_term_to_add_eV": {"r²SCAN+rVV10": 0.09}}, {"quantity": "desorption energy of what leaves", "definition": "The energy of the products apart less that of the path's end. It includes the surface's relaxation afterwards, and no barrier to it was searched for.", "eV": {"r²SCAN+rVV10": 0.74, "HSE06-D3(BJ)": 0.61, "rev-vdW-DF2": 0.62, "RPBE": 0.38, "ωB97M-V": 0.6}, "agreement": "The slab's 4 methods with dispersion agree on the sign, and span 0.14 eV, or 19% of r²SCAN+rVV10's value. RPBE, without dispersion, has the same sign as r²SCAN+rVV10.", "zero_point_term_to_add_eV": {"r²SCAN+rVV10": -0.05}}, {"quantity": "energy of the deepest bound state that a separate search found", "definition": "From the reactants apart. The potential proposed it, and DFT relaxed it. The way into it wasn't calculated. In it the exchange is done, and the molecule that is to leave is still adsorbed. It has the bonds In21–F91 2.09, In22–Cl98 2.56, In24–Cl98 2.54, F89–H97 1.14 and F91–H97 1.14 Å.", "eV": {"r²SCAN+rVV10": -1.48, "HSE06-D3(BJ)": -1.49, "rev-vdW-DF2": -1.38, "RPBE": -0.91, "ωB97M-V": -1.35}, "agreement": "The slab's 4 methods with dispersion agree on the sign, and span 0.14 eV, or 9% of r²SCAN+rVV10's value. RPBE, without dispersion, has the same sign as r²SCAN+rVV10."}, {"quantity": "rise from that state", "definition": "The energy of the leaving gas and the surface after the step, less that state's. It is the leaving molecule's desorption (with any later settling of the surface), after the exchange, from the most strongly bound state that a separate search found. It matters only if the molecule reaches that state. The other values count from the path's own states.", "eV": {"r²SCAN+rVV10": 1.16, "HSE06-D3(BJ)": 1.05, "rev-vdW-DF2": 1.03, "RPBE": 0.7, "ωB97M-V": 1.02}, "agreement": "The slab's 4 methods with dispersion span 0.14 eV, or 12% of r²SCAN+rVV10's value."}], "rate_constants": {"about": "log₁₀ of rates in s⁻¹ over one saddle at one site, by harmonic transition-state theory. Each takes its method's energies, and r²SCAN+rVV10's quantum vibrations of the atoms that the zero-point terms cover, with those under 50 cm⁻¹ raised to that. The spread is that of the methods with dispersion. It isn't the whole error, since tunnelling, other paths, anharmonic motion and the other atoms' entropy are left out. None is given where a barrier is too low for the theory, or from a molecule that the method binds by under 3kT. They haven't been checked against measurements, and aren't rates of growth or etching.", "tables": [{"of": "From the gas over the saddle. It's for a free site and an ideal gas at 1 Torr, and holds while adsorbed molecules mostly desorb again. None is given where they would mostly fill the site.", "rates": [{"celsius": 250, "log10_per_second": {"r²SCAN+rVV10": null, "HSE06-D3(BJ)": 4.8, "rev-vdW-DF2": null, "RPBE": 1.2, "ωB97M-V": 4.8}}, {"celsius": 350, "log10_per_second": {"r²SCAN+rVV10": null, "HSE06-D3(BJ)": 4.5, "rev-vdW-DF2": 4.6, "RPBE": 1.5, "ωB97M-V": 4.5}}]}, {"of": "From the path's start over the saddle. The molecule can desorb instead, so this doesn't rank gases by how readily they react. Another stretch of the step rises by more than this barrier, so the whole step can be slower.", "rates": [{"celsius": 150, "log10_per_second": {"r²SCAN+rVV10": 11.6, "HSE06-D3(BJ)": 11.8, "rev-vdW-DF2": 11.9, "RPBE": null, "ωB97M-V": 11.2}, "spread_in_decades": 0.7}, {"celsius": 250, "log10_per_second": {"r²SCAN+rVV10": 11.8, "HSE06-D3(BJ)": 11.9, "rev-vdW-DF2": 12.0, "RPBE": null, "ωB97M-V": 11.4}, "spread_in_decades": 0.6}, {"celsius": 350, "log10_per_second": {"r²SCAN+rVV10": 11.9, "HSE06-D3(BJ)": 12.0, "rev-vdW-DF2": 12.1, "RPBE": null, "ωB97M-V": 11.6}, "spread_in_decades": 0.5}]}, {"of": "Backwards from the path's end over the saddle. The molecule can desorb instead, so this doesn't rank gases by how readily they react.", "rates": [{"celsius": 150, "log10_per_second": {"r²SCAN+rVV10": 4.6, "HSE06-D3(BJ)": 3.6, "rev-vdW-DF2": 4.8, "RPBE": 4.6, "ωB97M-V": 4.9}, "spread_in_decades": 1.3}, {"celsius": 250, "log10_per_second": {"r²SCAN+rVV10": 6.2, "HSE06-D3(BJ)": 5.4, "rev-vdW-DF2": 6.3, "RPBE": 6.2, "ωB97M-V": 6.4}, "spread_in_decades": 1.0}, {"celsius": 350, "log10_per_second": {"r²SCAN+rVV10": 7.3, "HSE06-D3(BJ)": 6.6, "rev-vdW-DF2": 7.4, "RPBE": 7.3, "ωB97M-V": 7.5}, "spread_in_decades": 0.9}]}]}, "notes": ["In the potential, 4 of the 26 paths that were found reached the product with no saddle."], "states": {"about": "All of these are r²SCAN+rVV10's, unless a key names another method. An atom's number is its place in the cell, and a bonded neighbour is any atom within about 1.3 times the sum of the covalent radii, which at a saddle can be a mere contact. Energies count from the surface before the step, with any arriving gas far away. An imaginary wavenumber is from DFT's curvature along a direction that the optimiser's model gave, so its size is a lower limit. Stiff vibrations are the harmonic ones above 1300 cm⁻¹, of the atoms around the reacting bonds alone. A slab's gap and edges are those of the whole thin slab at its k-points, surface states and underside included, so they aren't the material's own. Where a molecule has no bound empty level, its LUMO is a state of its box. The dipole is the whole cell's, and is positive where its positive end is on top.", "in_order": [{"state": "the surface before the step", "is": "a minimum", "lengths_Å": {"F91–In22": 2.13, "F91–In24": 2.12}, "bonded_neighbours_Å": {"In22": "F41 2.08, F42 2.08, F74 2.09, F86 2.09, F88 2.10, F91 2.13", "In24": "F70 2.06, F61 2.08, F86 2.10, F84 2.10, F77 2.10, F91 2.12", "F91": "In24 2.12, In22 2.13"}, "bader_charges_e": {"In22": 2.23, "In24": 2.23, "F91": -0.73}, "gap_eV": {"r²SCAN+rVV10": 4.74, "HSE06-D3(BJ)": 6.19}, "band_edges_from_the_vacuum_eV": {"r²SCAN+rVV10": {"highest_filled": -9.61, "lowest_empty": -4.86}, "HSE06-D3(BJ)": {"highest_filled": -10.72, "lowest_empty": -4.54}}, "dipole_e_Å": -0.01}, {"state": "the arriving gas", "is": "a molecule of HCl", "lengths_Å": {"H97–Cl98": 1.28}, "stiff_vibrations_per_cm": [2969], "bonded_neighbours_Å": {"H97": "Cl98 1.28", "Cl98": "H97 1.28"}, "bader_charges_e": {"H97": 0.29, "Cl98": -0.29}, "homo_lumo_gap_eV": {"r²SCAN+rVV10": 7.77, "HSE06-D3(BJ)": 8.29}}, {"state": "the path's start", "is": "a minimum", "energy_eV": -0.4, "lengths_Å": {"Cl98–In22": 3.81, "H97–F91": 2.26, "H97–Cl98": 1.29, "F91–In22": 2.14, "F91–In24": 2.15}, "stiff_vibrations_per_cm": [2820], "bonded_neighbours_Å": {"In22": "F42 2.07, F41 2.07, F86 2.08, F74 2.08, F88 2.09, F91 2.14", "In24": "F70 2.06, F61 2.07, F86 2.09, F84 2.10, F77 2.12, F91 2.15", "F91": "In22 2.14, In24 2.15", "H97": "Cl98 1.29", "Cl98": "H97 1.29, In23 3.00"}, "bader_charges_e": {"In22": 2.23, "In24": 2.23, "F91": -0.75, "H97": 0.35, "Cl98": -0.29, "sum over the atoms from the gas": 0.05}, "gap_eV": {"r²SCAN+rVV10": 4.25, "HSE06-D3(BJ)": 5.29}, "dipole_e_Å": 0.08, "other_bonds_since_the_reactants": "In23–Cl98 formed"}, {"state": "the saddle", "is": "a saddle", "energy_eV": -0.33, "lengths_Å": {"Cl98–In22": 2.81, "H97–F91": 1.67, "H97–Cl98": 1.31, "F91–In22": 2.41, "F91–In24": 2.07}, "angles_deg": {"H97–Cl98–In22": 75, "F91–In22–Cl98": 64, "Cl98–H97–F91": 136, "In22–F91–H97": 84, "In24–F91–H97": 143}, "imaginary_wavenumber_per_cm": 74, "stiff_vibrations_per_cm": [2543], "bonded_neighbours_Å": {"In22": "F86 2.08, F74 2.08, F41 2.09, F88 2.09, F42 2.11, F91 2.41, Cl98 2.81", "In24": "F70 2.05, F61 2.06, F91 2.07, F86 2.09, F84 2.11, F77 2.13", "F91": "In24 2.07, In22 2.41", "H97": "Cl98 1.31", "Cl98": "H97 1.31, In22 2.81"}, "bader_charges_e": {"In22": 2.21, "In24": 2.23, "F91": -0.75, "H97": 0.42, "Cl98": -0.36}, "gap_eV": {"r²SCAN+rVV10": 4.35, "HSE06-D3(BJ)": 5.39}, "dipole_e_Å": 0.13}, {"state": "the path's end", "is": "a minimum", "energy_eV": -1.05, "lengths_Å": {"Cl98–In22": 2.44, "H97–F91": 1.02, "H97–Cl98": 1.74, "F91–In22": 3.78, "F91–In24": 2.16}, "stiff_vibrations_per_cm": [2352], "bonded_neighbours_Å": {"In22": "F41 2.07, F42 2.08, F86 2.08, F88 2.11, F74 2.13, Cl98 2.44", "In24": "F70 2.02, F86 2.04, F61 2.05, F84 2.09, F77 2.11, F91 2.16", "F91": "H97 1.02, In24 2.16", "H97": "F91 1.02", "Cl98": "In22 2.44"}, "bader_charges_e": {"In22": 2.15, "In24": 2.24, "F91": -0.73, "H97": 0.68, "Cl98": -0.58}, "gap_eV": {"r²SCAN+rVV10": 3.51, "HSE06-D3(BJ)": 4.52}, "dipole_e_Å": -0.11}, {"state": "the surface after the step", "is": "a minimum", "lengths_Å": {"Cl98–In22": 2.55}, "bonded_neighbours_Å": {"In22": "F41 2.07, F42 2.08, F86 2.08, F74 2.10, F88 2.10, Cl98 2.55", "In24": "F70 2.05, F61 2.08, F86 2.09, F84 2.10, F77 2.11, Cl98 2.54", "Cl98": "In24 2.54, In22 2.55"}, "bader_charges_e": {"In22": 2.16, "In24": 2.16, "Cl98": -0.57}, "gap_eV": {"r²SCAN+rVV10": 3.77, "HSE06-D3(BJ)": 4.81}, "band_edges_from_the_vacuum_eV": {"r²SCAN+rVV10": {"highest_filled": -8.61, "lowest_empty": -4.84}, "HSE06-D3(BJ)": {"highest_filled": -9.32, "lowest_empty": -4.51}}, "dipole_e_Å": -0.01, "other_bonds_since_the_reactants": "In24–Cl98 formed"}, {"state": "the leaving gas", "is": "a molecule of HF", "lengths_Å": {"H97–F91": 0.92}, "stiff_vibrations_per_cm": [4093], "bonded_neighbours_Å": {"F91": "H97 0.92", "H97": "F91 0.92"}, "bader_charges_e": {"F91": -0.72, "H97": 0.72}, "homo_lumo_gap_eV": {"r²SCAN+rVV10": 9.74, "HSE06-D3(BJ)": 10.74}}]}, "structures": {"about": "Positions in Å of the reacting groups and the atoms that hold them, with the vacuum along +z. The minima and saddles are r²SCAN+rVV10's. The slab is periodic in its plane, so two bonded atoms may be printed a cell apart.", "the path's start": "In22 2.01 -0.07 14.86; In23 -1.33 -2.47 14.96; In24 4.32 -2.53 14.90; F41 0.42 1.03 15.61; F42 1.44 0.71 13.03; F61 4.39 -3.38 13.01; F70 5.60 -4.04 15.49; F74 3.32 1.34 15.64; F77 2.73 -3.79 15.53; F84 6.14 -1.49 14.94; F86 3.50 -1.00 13.74; F88 0.53 -1.53 14.58; F91 3.08 -1.35 16.19; H97 1.24 -2.34 17.07; Cl98 0.10 -1.97 17.55", "the saddle": "In22 1.96 -0.12 15.03; In23 -1.39 -2.52 14.87; In24 4.43 -2.57 14.85; F41 0.33 1.08 15.54; F42 1.44 0.60 13.12; F61 4.45 -3.41 12.96; F70 5.64 -4.09 15.49; F74 3.30 1.35 15.64; F77 2.72 -3.69 15.46; F84 6.27 -1.56 14.76; F86 3.31 -1.13 13.82; F88 0.46 -1.55 14.77; F91 3.63 -1.32 16.30; H97 2.49 -1.26 17.52; Cl98 1.32 -0.69 17.70", "the path's end": "In22 1.80 -0.06 15.07; In23 -1.42 -2.54 14.85; In24 4.54 -2.70 14.89; F41 0.09 1.00 15.57; F42 1.50 0.61 13.13; F61 4.42 -3.38 12.96; F70 5.68 -4.28 15.46; F74 3.23 1.45 15.56; F77 2.74 -3.64 15.47; F84 6.35 -1.67 14.70; F86 3.46 -1.06 14.32; F88 0.38 -1.54 14.58; F91 4.51 -1.95 16.92; H97 3.59 -1.56 17.15; Cl98 1.99 -0.92 17.35", "the deeper bound state": "In21 -1.05 2.54 14.97; In22 2.01 0.03 14.95; In24 4.39 -2.59 14.94; F41 0.32 1.08 15.60; F42 1.45 0.68 13.05; F61 4.44 -3.35 13.02; F70 5.63 -4.18 15.45; F74 3.16 1.66 15.55; F77 2.74 -3.76 15.47; F84 6.27 -1.65 14.87; F86 3.45 -1.03 13.87; F88 0.55 -1.46 14.77; F89 1.51 4.24 16.78; F91 -0.61 3.41 16.82; H97 0.45 3.82 16.87; Cl98 3.34 -1.17 16.77"}, "run_times": ["search for a molecule's low forms with the learned potential OrbMol-v2, 2 runs (2 atoms): 9 to 16 s each on 8 vCPUs (AMD EPYC).", "search for the step's paths with the learned potential PET-MAD and D3(BJ) (98 atoms): 1,928 s on 16 vCPUs (Intel Xeon).", "r²SCAN+rVV10 relaxation, with the learned potential PET-MAD choosing the steps, 12 runs (96 to 98 atoms): 25 to 125 s each on 16 vCPUs (AMD EPYC, Intel Xeon).", "r²SCAN+rVV10 single point, with a search for lower electronic states, 15 runs (96 to 98 atoms): 38 to 180 s each on 16 vCPUs (AMD EPYC, Intel Xeon).", "r²SCAN+rVV10 relaxation of a molecule in the DFT code, with the learned potential PET-MAD choosing the steps, 3 runs (2 atoms): 9 to 20 s each on 8 vCPUs (AMD EPYC, Intel Xeon).", "r²SCAN+rVV10 single point of a molecule in the DFT code, with a search for lower electronic states, 5 runs (2 atoms): 14 to 37 s each on 8 vCPUs (AMD EPYC, Intel Xeon).", "r²SCAN+rVV10 search for saddles and their ends in the DFT code, with the learned potential PET-MAD choosing the steps (98 atoms): 939 s on 16 vCPUs (AMD EPYC).", "rev-vdW-DF2 single point of a molecule in the DFT code, with a search for lower electronic states, 4 runs (2 atoms): 14 to 21 s each on 8 vCPUs (AMD EPYC).", "RPBE single point of a molecule in the DFT code, with a search for lower electronic states, 4 runs (2 atoms): 8 to 9 s each on 8 vCPUs (AMD EPYC).", "HSE06-D3(BJ) single point of a molecule in the DFT code, with a search for lower electronic states, 4 runs (2 atoms): 13 to 19 s each on 8 vCPUs (AMD EPYC).", "ωB97M-V single point of a molecule in the DFT code, with a search for lower electronic states, 4 runs (2 atoms): 36 to 66 s each on 8 vCPUs (AMD EPYC).", "rev-vdW-DF2 single point, with a search for lower electronic states, 4 runs (96 to 98 atoms): 27 to 56 s each on 16 vCPUs (AMD EPYC).", "RPBE single point, with a search for lower electronic states, 4 runs (96 to 98 atoms): 19 to 62 s each on 16 vCPUs (AMD EPYC, Intel Xeon).", "HSE06-D3(BJ) single point, with a search for lower electronic states, 3 runs (96 atoms): 10 to 15 s each on one H200.", "ωB97M-V single point, with a search for lower electronic states, 2 runs (96 atoms): 17 to 20 s each on one H200.", "rev-vdW-DF2 single points on 4 structures in the DFT code, with a search for lower electronic states (98 atoms): 248 s on 16 vCPUs (Intel Xeon).", "RPBE single points on 4 structures in the DFT code, with a search for lower electronic states (98 atoms): 269 s on 16 vCPUs (Intel Xeon).", "HSE06-D3(BJ) single points on 4 structures in the DFT code, with a search for lower electronic states (98 atoms): 43 s on one H200.", "ωB97M-V single points on 4 structures in the DFT code, with a search for lower electronic states (98 atoms): 89 s on one H200.", "r²SCAN+rVV10 force constants by finite differences in the DFT code, 5 runs (96 to 98 atoms): 474 to 780 s each on 16 vCPUs (AMD EPYC, Intel Xeon).", "r²SCAN+rVV10 force constants by finite differences in the DFT code, 2 runs (2 atoms): 25 to 41 s each on 8 vCPUs (AMD EPYC).", "search for bound states with the learned potential PET-MAD and D3(BJ) (98 atoms): 212 s on 16 vCPUs (AMD EPYC).", "HSE06-D3(BJ) single point, with a search for lower electronic states (98 atoms): 18 s on one H100.", "ωB97M-V single point, with a search for lower electronic states, 2 runs (96 to 98 atoms): 24 to 31 s each on one H100.", "search for low forms with the learned potential PET-MAD and D3(BJ) (96 atoms): 831 s on 16 vCPUs (AMD EPYC).", "r²SCAN+rVV10 relaxation of a molecule in the DFT code, with the learned potential OrbMol-v2 choosing the steps, 2 runs (2 atoms): 12 to 13 s each on 16 vCPUs (AMD EPYC)."]}